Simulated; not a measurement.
{"formula": "MnPt3O8", "space_group": "R-3m", "property": "dielectric response", "method": {"name": "r²SCAN+rVV10 finite displacements for the vibrations and the Born charges, by forces and Berry phases, and HSE06 perturbation theory for the electronic permittivity, at 0 K, in its magnetic order and averaged over that order's domains", "program": "dft", "known_error": "In our tests of this method on magnetic insulators in which HSE06 gave a value, most of them with a U, the electronic permittivity was typically 5% from the measured one (12 crystals, whose mean errors reached 10%), and the static one typically 7% (15, many measured at room temperature, whose mean errors reached 21%), but no tested crystal was made of layers or chains."}, "notes": ["Perturbation theory here doesn't take r²SCAN with spin, so the electronic permittivity is HSE06's, on the same structure.", "The indices and the reflectance, at normal incidence, hold well below the gap and above the vibrations, and the polarisability is by Clausius and Mossotti's relation. A single permittivity is a mean over directions, and the single index and the reflectance follow from the mean electronic permittivity. The principal indices are listed lowest first, and the birefringence is their spread.", "Tensors have x along a and y in the plane of a and b, and a Born tensor is that of the atom at its site's listed position, with a row for each direction of the field. An element's sites are numbered in the structure's order.", "The listed frequencies are harmonic, at Γ and transverse, with each degenerate set given once. Stability away from Γ wasn't calculated.", "The values leave out spin–orbit coupling.", "The remaining notes are on the crystal's structure and ground state.", "A non-collinear magnetic order, of which none was calculated, may be lower.", "Without a U, the gap in r²SCAN+rVV10 of a compound with moments on an open d shell can be several times too narrow.", "r²SCAN+rVV10 can choose the wrong magnetic order, or give one to a crystal that really has none."], "values": {"static_permittivity": 10.5, "electronic_permittivity": 6.65, "ionic_permittivity": 3.83, "refractive_index": 2.58, "principal_refractive_indices": [1.759, 2.903, 2.903], "birefringence": 1.144, "reflectance_below_the_gap": 0.195, "electronic_polarisability_Å3_per_formula_unit": 21.5, "static_permittivity_tensor": [[14.0, 0, 0], [0, 14.0, 0], [0, 0, 3.37]], "electronic_permittivity_tensor": [[8.43, 0, 0], [0, 8.43, 0], [0, 0, 3.09]], "born_charges_e": [{"site": "Mn", "mean": 4.4, "tensor": [[5.9, 0, 0], [0, 5.9, 0], [0, 0, 1.41]]}, {"site": "Pt", "mean": 3.33, "tensor": [[4.76, 0, 0], [0, 4.21, 0.27], [0, 0.1, 1.02]]}, {"site": "O1", "mean": -1.68, "tensor": [[-2.27, 0, 0], [0, -2.27, 0], [0, 0, -0.5]]}, {"site": "O2", "mean": -1.84, "tensor": [[-2.58, 0.2, -0.07], [0.2, -2.35, 0.04], [0.07, -0.04, -0.58]]}], "infrared_active_frequencies_cm-1": [138, 196, 219, 292, 342, 464, 493, 526, 568, 575, 583, 621], "permittivity_that_each_adds": [0.01, 0.01, 0.12, 0.0, 0.22, 0.01, 2.56, 0.1, 0.07, 0.17, 0.56, 0.0], "other_optical_frequencies_cm-1": [180, 411, 461, 517, 531, 534, 540, 568, 573, 609], "highest_polar_longitudinal_frequency_cm-1": 667}, "structure": {"cell": {"a": 6.107, "c": 12.782}, "sites": [["Mn", "3a", 0, 0, 0], ["Pt", "9e", 0.5, 0, 0], ["O", "6c", 0, 0, 0.2579], ["O", "18h", 0.16, 0.84, 0.0729]], "relaxed_in": "r²SCAN+rVV10", "starting_structure": "a calculated one from the Alexandria database"}, "ground_state": {"method": "r²SCAN+rVV10", "program": "dft", "energy_above_hull_meV_per_atom": 108, "magnetic_order": "antiferromagnetic"}, "notes_on_the_results": {"notes": ["Of the 3.83 that the ions add to the mean permittivity, 2.56 comes from the vibration at 493 cm⁻¹ (kinetic energy 86% O) and 0.56 from that at 583 cm⁻¹ (92% O). The lowest vibration that adds 0.1 or more is at 219 cm⁻¹ (79% Pt and 15% Mn), and adds 0.12. The polar vibrations' mean frequency, weighted by what each adds and taken over inverse squares, is 464 cm⁻¹.", "The lowest optical vibration's kinetic energy is 91% Pt, and the highest one's 95% O.", "The structure's symmetry forbids piezoelectricity.", "For comparison, the crystal was relaxed again and calculated wholly in PBEsol, with a U of 3.9 eV on Mn, without dispersion forces. Its volume there is 9.7% larger. Its gap on the k-mesh is then 0.92 eV. That gives a mean electronic permittivity of 7.83 and a static one of 10.5, with the lowest vibration at 137 cm⁻¹. That relaxation, and any run in PBEsol with phonons or Berry phases, count in this record's times, but not in its values."]}, "run_times": {"this_property": ["r²SCAN+rVV10 finite-difference Γ-point phonons with their ground state (24 atoms, 60 k-points, spin-polarised): 6.4 min on 16 vCPUs (AMD EPYC).", "r²SCAN+rVV10 single point with Berry-phase polarisation, 22 runs (24 atoms, 6×6×6 k-mesh, spin-polarised): 20 s to 3.5 min each on 16 vCPUs, summing to 32 min.", "HSE06 single point (24 atoms, 24 k-points, spin-polarised): 26 s on 16 vCPUs (AMD EPYC).", "HSE06 DFPT permittivity and Born charges with their ground state (24 atoms, 24 k-points, further k-points of its own for the field's response, spin-polarised): 14 min on 32 vCPUs (AMD EPYC).", "PBEsol+U single point (24 atoms, 32 k-points, spin-polarised): 22 s on 4 vCPUs (AMD EPYC).", "PBEsol+U single point (24 atoms, 192 k-points, spin-polarised): 25 s on 16 vCPUs (AMD EPYC).", "PBEsol+U relaxation, 3 runs (24 atoms, spin-polarised): from 17 s (60 k-points, 2 steps) to 23 s (32 k-points, 9 steps) on 16 vCPUs (AMD EPYC), summing to 60 s.", "PBEsol+U single point with band energies, 3 runs (24 atoms, 147 k-points, spin-polarised): from 13 s (bands at 34 k-points) to 49 s (bands at 151 k-points) on 16 vCPUs (AMD EPYC), summing to 84 s.", "PBEsol+U DFPT Γ-point phonons, permittivity and Born charges with their ground state (24 atoms, 75 k-points, further k-points of its own for the field's response, spin-polarised): 2.5 min on 16 vCPUs (AMD EPYC).", "Together these used 19 vCPU-hours."]}}